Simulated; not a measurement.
{"formula": "UFe3B2", "space_group": "P6/mmm", "property": "phonon-limited electrical resistivity", "method": {"name": "An attempt at harmonic phonons and their coupling to each spin's electrons by linear response in PBEsol, without spin–orbit coupling", "program": "dft", "known_error": "It leaves out magnons and disorder of the spins, and in our tests it gave 0.24 to 0.79 times the measured resistivities of seven magnets that are ordered at 300 K, and Fe's current a polarisation of 21%, against 77% measured in a film (arXiv:2412.20531), but no crystal in those tests has f electrons among its bands."}, "notes": ["It's in PBEsol since we don't run r²SCAN's linear response on magnets.", "The remaining notes are on the crystal's structure and ground state.", "r²SCAN puts the magnetic metals Cr, Fe and Co too low in energy beside many of their compounds, so one that has been made can seem unstable, most of all where that element is among its competing phases.", "A partly filled 5f shell has several states in r²SCAN, and a calculation can end in one that is up to 0.1 eV per atom above the lowest, with another gap and another ranking of the magnetic orders. In our tests, r²SCAN's volumes for metals with moments on uranium ran from 4% too small to 7% too large.", "DFT can miss strong correlation in the 5f bands of uranium, so the real states at the Fermi level may be quite different.", "r²SCAN can give a metal moments that are too large, or that the real one lacks, and can choose the wrong order."], "caution": "The crystal's structure or ground state is in some doubt; see the notes after the results.", "structure": {"cell": {"a": 5.016, "c": 2.997}, "sites": [["U", "1a", 0, 0, 0], ["Fe", "3g", 0.5, 0, 0.5], ["B", "2c", "1/3", "2/3", 0]], "relaxed_in": "r²SCAN", "starting_structure": "a measured one from the Crystallography Open Database"}, "values": {"resistivity_300K_microohm_cm": null}, "ground_state": {"method": "r²SCAN", "program": "dft", "energy_above_hull_meV_per_atom": 60, "magnetic_order": "ferrimagnetic"}, "notes_on_the_results": {"notes": ["No value is given. PBEsol loses its moments, so the response would be of another state than the ground state's. Either state may be the real one. PBEsol treats the f electrons of U as ordinary band electrons, which is wrong where they are nearly localised.", "The remaining notes are on the crystal's structure and ground state.", "The ground state's moments on uranium are the spins alone, without the orbital moments that spin–orbit coupling brings. The real moments on uranium, and their order, may be quite different, and in many such metals they vanish."]}, "run_times": {"this_property": ["PBEsol single point, 3 runs (6 atoms): from 5 s (200 k-points, spin-polarised) to 19 s (1,800 k-points, spin-polarised) on 4 vCPUs (Intel Xeon), summing to 37 s.", "PBEsol relaxation, 2 runs (6 atoms, 832 k-points): 12 s (2 steps) and 3.3 min (spin-polarised, 10 steps) on 4 vCPUs (Intel Xeon).", "Together these used 16 vCPU-minutes."]}}